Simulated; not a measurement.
{"formula": "AgNiPdF6", "space_group": "P4_2nm", "property": "orbital make-up of the electronic states", "method": {"name": "r²SCAN+U (U = 2.4 eV on Ni), with Löwdin's projections of the states", "program": "our DFT code", "known_error": "In our tests on eleven compounds of Cr to Ni, VASP's U, which acts on other orbitals than our DFT code's, gave the d states 1 to 9 points more of the valence edge, in one made the lowest empty state another band's, and moved the d states' centre up by up to 0.4 eV and the anion's p down by up to 0.6 in the five where those were compared, while another choice of orbitals often changes a share by 10 to 60% of itself."}, "notes": ["Our DFT code projects the states on free atoms' orbitals, made orthogonal by Löwdin's method, and our own script averages over energy, so counts and shares are approximate.", "A shell's centre is the mean energy of the middle 80% of its filled states, over all its element's atoms, and its marks are the means around their 10% and 90% points. Its count includes its share of the bonds, so a formally empty shell has one too.", "What a shell has below the lowest energy that is counted, as in the 2s bands of N, O and F, is left out, so its count can be short.", "Energies are from the Fermi level, and states are counted down to −12 eV. A shell may have gaps between its marks, so its centre is a mean and needn't be a level. Weight in a distant band can pull a mark far out, and the centre too.", "The U lowers the filled states of the shell that it acts on and raises the empty ones, so these figures depend on its size.", "Densities of states are of both spins, and are converged to about 5%, except beside narrow peaks and in dips. Those at the Fermi level are averaged over about 0.1 eV, so beside a steep edge they take in its tail.", "The rest of the states lies in shells that aren't named, such as most elements' outer s, or in no orbital, as between the atoms. Most metals' empty p shells aren't projected on, so their neighbours' counts and shares take in part of that weight.", "The remaining notes are on the crystal's structure and ground state.", "r²SCAN+U can choose the wrong magnetic order, or give one to a crystal that really has none."], "caution": "The crystal's structure or ground state is in some doubt; see the notes after the results.", "values": {"filled_shells": {"Ag 4d": {"electrons_per_atom": 9.5, "centre_eV": -2.36, "lower_mark_eV": -5.1, "upper_mark_eV": -0.8}, "Ni 3d": {"electrons_per_atom": 8.1, "centre_eV": -2.94, "lower_mark_eV": -5.9, "upper_mark_eV": -1.5}, "Pd 4d": {"electrons_per_atom": 8.2, "centre_eV": -2.2, "lower_mark_eV": -5.8, "upper_mark_eV": -0.7}, "F 2p": {"electrons_per_atom": 5.7, "centre_eV": -4.28, "lower_mark_eV": -6.1, "upper_mark_eV": -1.7}}, "states_at_the_fermi_level_per_eV_per_atom": 0.18, "mean_states_per_eV_per_atom_in_ranges_from_the_fermi_level": {"−1.5 to 0 eV": 0.71, "−0.3 to 0 eV": 0.25, "0 to 0.3 eV": 0.26, "0 to 1.5 eV": 0.074}, "shares_at_the_fermi_level_percent": {"F 2p": 35, "Ag 4d": 31, "Pd 4d": 28, "Ni 3d": 2, "the rest": 3}, "states_at_the_fermi_level_per_eV_per_atom_of_its_element": {"Ag 4d": 0.51, "Ni 3d": 0.028, "Pd 4d": 0.46, "F 2p": 0.096}}, "structure": {"cell": {"a": 4.843, "c": 10.087}, "sites": [["Ag", "2a", 0, 0, 0], ["Ni", "2a", 0, 0, 0.335], ["Pd", "2a", 0, 0, 0.6712], ["F", "4c", 0.1863, 0.1863, 0.4976], ["F", "4c", 0.1957, 0.1957, 0.186], ["F", "4c", 0.2127, 0.2127, 0.8257]], "relaxed_in": "r²SCAN+U (U = 2.4 eV on Ni)", "starting_structure": "a calculated one from the Alexandria database"}, "ground_state": {"method": "r²SCAN+U", "program": "our DFT code", "energy_above_hull_meV_per_atom": 72, "magnetic_order": "ferrimagnetic", "kind_of_order_is_decided_in_this_method": false}, "notes_on_the_results": {"notes": ["Within 1.5 eV of the Fermi level the density of states, per eV and atom and averaged over about 0.1 eV, is highest (1.16) at −1.30 eV. Unaveraged, it is under 0.002, as in a gap or a very light band, from about +0.38 to +1.58 eV.", "The remaining notes are on the crystal's structure and ground state.", "The magnetic order is undecided, since the lowest states are too close to rank with confidence.", "The electrons with a U may settle in several states, and this is the lowest that a search found in this cell.", "The crystal comes out as a metal with its U, which suits insulators: a U favours moments, and an order of charges or orbitals that would open a gap can be missed."]}, "run_times": {"this_property": ["Our DFT code, r²SCAN+U single point with density of states (18 atoms, 256 k-points, 1,372-point k-mesh for the density of states, spin-polarised): 2.1 min on 16 vCPUs (AMD EPYC)."]}}